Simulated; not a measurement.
{"series": "Substitutional Ga at the 90° Shockley partial (double period) in diamond-cubic elements", "what_changes": "the host", "about": "These values are gathered from the members' own records, and the series may have further members that aren't given here. A pair of members is compared in the methods that have both. The methods disagree on it if two put it in opposite orders, each by more than any stated margin, and it's otherwise too close to tell if one is within that margin. Signs are counted likewise. A percentage is null where the mean size is within the margin. Agreement between methods doesn't show that they're right.", "quantities": [{"quantity": "the binding energy at the best place found, with the Fermi level at mid-gap unless a note says otherwise, in eV (positive for attraction)", "methods_and_checks": ["Plane-wave PAW DFT, on periodic arrays of dislocations 1 to 4 nm apart. r²SCAN relaxed the structures, and the other methods are single points. This kind of calculation missed its small check against measurements. In Si, r²SCAN binds neutral O 44% and neutral B 90% more strongly than measured, and neutral Au 53% more weakly, though measurements average over sites. A weaker check of sites, mostly against images of nitride alloys, passed with 9 of 10: in eight cases in GaN, AlN and diamond (four from one experiment) r²SCAN puts the solute on the observed side of the core, as its size alone would, and in GaN it picks the dislocation that gathers more Al, but not the one that gathers more Mg. Binding energies in other hosts, and the charge levels, are unchecked."], "members": [{"member": "Si", "note": "Its charge is −1 at the core and −1 in the perfect crystal.", "r²SCAN": 0.37, "HSE06": 0.41, "dielectric-dependent r²SCAN hybrid": 0.39}, {"member": "Ge", "note": "Its charge is −1 at the core and −1 in the perfect crystal. Its record lists doubts.", "r²SCAN": 0.24, "HSE06": 0.28, "dielectric-dependent r²SCAN hybrid": 0.26}], "agreement": {"margin": 0.03, "all methods": {"on_each_member's_sign": {"agree": 2, "disagree": 0}, "on_each_pair's_order": {"agree": 1, "disagree": 0}}, "HSE06 against r²SCAN": {"on_each_member's_sign": {"agree": 2, "disagree": 0}, "on_each_pair's_order": {"agree": 1, "disagree": 0}, "mean_difference": 0.04, "mean_absolute_difference_as_percent_of_the_mean_size": 13.1, "mean_absolute_difference_in_changes_between_members_as_percent_of_their_mean_size": 0.0}, "dielectric-dependent r²SCAN hybrid against r²SCAN": {"on_each_member's_sign": {"agree": 2, "disagree": 0}, "on_each_pair's_order": {"agree": 1, "disagree": 0}, "mean_difference": 0.02, "mean_absolute_difference_as_percent_of_the_mean_size": 6.6, "mean_absolute_difference_in_changes_between_members_as_percent_of_their_mean_size": 0.0}}}]}